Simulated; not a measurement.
{"conductor": "Ru (hcp)", "grain_boundary": "asymmetric 53° boundary (12 -10 -2 3)/(-4 -6 10 13)", "guest": "O", "series": ["One O atom in each repeat of the asymmetric 53° boundary (12 -10 -2 3)/(-4 -6 10 13) of Ru (hcp)"], "method_of_the_energies": "Plane-wave PAW DFT in our DFT code, at 0 K, without vibrations or spin–orbit coupling. The periodic cell has 288 atoms, and two boundaries about 15 Å apart, which an inversion makes alike. r²SCAN relaxed its atoms (to 0.015 eV/Å, on a coarser mesh, and without the program's test for saddles) and its third vector. The energies are single points on a mesh of 16 k-points in the whole zone, in a single layer along the normal, with a Gaussian smearing of 0.15 eV extrapolated to none, and with the search for lower electronic states on. Those in PBEsol and RPBE are on r²SCAN's structures, scaled evenly to each method's own bulk volume. The plane waves fade out smoothly around 540 eV in r²SCAN, 510 eV in PBEsol and 510 eV in RPBE. The segregation energy is the cost of moving the guest to the boundary from the perfect crystal, so a negative one favours the boundary. In the perfect crystal the guest has the lowest of 3 forms that r²SCAN relaxed, in holes that a learned potential proposed or in an atom's place. That cell is fixed, and has 144 sites and 66 k-points. Any of the host's atoms that are gained or lost count at the bulk's energy. The clean boundary has the same cutoffs and k-points.", "method_of_the_resistance": "Landauer transmission at zero bias between two semi-infinite perfect crystals, from plane-wave PAW DFT in our DFT code, in r²SCAN, PBEsol and LAK (the meta-GGA of Lebeda, Aschebrock and Kümmel), all on one structure. The junction's potential comes from a slab of 432 atoms, with about 15 Å or more of each crystal, k-points that span 38 Å or more, a Gaussian smearing of 0.1 eV and no search for lower electronic states. Each crystal's potential comes from a bulk run of its own. The plane waves fade out smoothly around 540 eV in r²SCAN, 510 eV in PBEsol and 570 eV in LAK. The conductance per area, G, is averaged over the electrons' energies at 300 K, with the atoms at rest, and is summed over 42 inequivalent k-points in r²SCAN, on a fixed mesh of 10×8. With G₁ and G₂ the perfect crystals' ballistic conductances, the specific resistance is 1/G − (1/G₁ + 1/G₂)/2, a formula that takes the arriving electrons' directions to be randomised. 1 fΩ m² is 10⁻¹⁵ Ω m². The junction is one boundary of the periodic cell, cut midway to the next on each side, and not relaxed again. The program's second, refined self-consistent run was left out.", "structure_found_by": "The clean boundary is the lowest that r²SCAN relaxed after a search on learned potentials. The learned potential PET-MAD relaxed one O atom in each of 181 of the boundary's holes, which gave 161 unlike sites that lie within 4 Å of its plane and beside a disturbed atom. This series takes that potential's three lowest, and others spread evenly over its ranks. This one was number 30 from the lowest, and r²SCAN relaxed it, with no annealing. The guests repeat with the cell.", "tests": "For three lone O and C atoms at such boundaries in Ru and Cu, finer meshes at the boundary changed the segregation energy by at most 0.025 eV (2.5%). A finer sum over k-points, with 15 Å of each crystal in place of 11, changed the added resistance by at most 3% of itself. Thicker grains weren't tested with a guest. Without one, grains about 1.7 times as thick changed the resistance by 7% in MoSi2, by 4% in Cu and by under 2% in seven other conductors. On 15 ordered grain boundaries in 11 conductors, 25 Å of each crystal in the slab changed the resistance by at most 0.5%. As a second code, SIESTA with TBtrans repeated 21 of our smaller general boundaries and faults in PBEsol, on the same structures and by the same formula. Of those, 9 had guests, and all were drawn at random. Our DFT code's whole resistance differed from SIESTA's by a median 0.9%, and by at most 19%.", "lab_check": "We found no usable measurement of what a known amount of an impurity adds to a boundary's resistance. On elemental metals' clean boundaries this method missed its lab check, as in earlier studies, since real polycrystals resisted up to several times as much. These energies haven't been compared with measurements.", "geometry": {"chosen": "At random, from the boundaries with unlike planes on the two sides that fit a small periodic cell, are turned by over 15° and lie over 10° from a symmetric one. It stands for a general boundary, but isn't a draw from a real film's.", "lower grain": {"plane": "(12 -10 -2 3)", "along_x": "[-1 -4 5 -6]"}, "upper grain": {"plane": "(-4 -6 10 13)", "along_x": "[-1 -4 5 -6]"}, "disorientation_deg": 53, "that_smallest_equivalent_rotation's_axis_from_the_boundary's_normal_deg": 54, "largest_strain_of_either_grain_in_the_plane_percent": 0.12, "r²SCAN_lattice_constants_A": [2.704, 2.704, 4.262]}, "guests_per_nm2": 0.77, "segregation_energy_eV": {"r²SCAN": -1.75, "PBEsol": -1.8, "RPBE": -1.65}, "resistance": {"r²SCAN": {"specific_resistance_fOhm_m2": 0.814, "conductance_per_fOhm_m2": 0.692, "perfect_crystal's_ballistic_conductance_per_fOhm_m2": {"lower grain": 1.47, "upper grain": 1.73}, "percent_of_channels_reflected": {"lower grain": 52.8, "upper grain": 59.9}, "percent_that_must_reflect_for_want_of_a_channel_at_the_same_wavevector_of_this_cell": {"lower grain": 0.0, "upper grain": 15.0}, "change_in_the_resistance_on_every_other_k_point_percent": 0.7}, "PBEsol": {"specific_resistance_fOhm_m2": 0.816, "conductance_per_fOhm_m2": 0.6899, "perfect_crystal's_ballistic_conductance_per_fOhm_m2": {"lower grain": 1.46, "upper grain": 1.72}, "percent_of_channels_reflected": {"lower grain": 52.7, "upper grain": 59.8}, "percent_that_must_reflect_for_want_of_a_channel_at_the_same_wavevector_of_this_cell": {"lower grain": 0.0, "upper grain": 15.0}, "change_in_the_resistance_on_every_other_k_point_percent": 0.5}, "LAK": {"specific_resistance_fOhm_m2": 0.823, "conductance_per_fOhm_m2": 0.6885, "perfect_crystal's_ballistic_conductance_per_fOhm_m2": {"lower grain": 1.47, "upper grain": 1.73}, "percent_of_channels_reflected": {"lower grain": 53.1, "upper grain": 60.2}, "percent_that_must_reflect_for_want_of_a_channel_at_the_same_wavevector_of_this_cell": {"lower grain": 0.0, "upper grain": 15.0}, "change_in_the_resistance_on_every_other_k_point_percent": 0.7}}, "its_range_across_methods_as_percent_of_their_mean": 1.0, "resistivity_that_one_such_boundary_across_a_line_every_10_nm_would_add_uOhm_cm": {"r²SCAN": 8.14, "PBEsol": 8.16, "LAK": 8.23}, "the_clean_boundary": {"r²SCAN_energy_J_m2": 2.04, "specific_resistance_fOhm_m2": {"r²SCAN": 0.787, "PBEsol": 0.787, "LAK": 0.795}}, "added_resistance": {"fOhm_m2": {"r²SCAN": 0.028, "PBEsol": 0.028, "LAK": 0.028}, "as_percent_of_the_clean": {"r²SCAN": 3.5, "PBEsol": 3.6, "LAK": 3.5}, "agreement": "Every method has the resistance rise.", "fOhm_m2_on_every_other_k_point": {"r²SCAN": 0.028, "PBEsol": 0.029, "LAK": 0.028}}, "the_boundary": {"about": "In r²SCAN, against the perfect crystal with as many atoms. An atom is disturbed if its dozen or so nearest neighbours lie, as a root mean square, over 0.26 Å from their places on either side. Those counts, the distances and the holes are of the host's atoms alone. A guest's neighbours reach to 1.25 times its shortest bond to another element, allowing for the atoms' sizes.", "guests": [{"height_over_the_boundary's_plane_A": 0.3, "neighbours_A": [["Ru", 1.98], ["Ru", 2.0], ["Ru", 2.02], ["Ru", 2.05]], "Voronoi_volume_A3": 11.2, "Bader_charge_e": -0.98}], "the_guest_in_the_bulk": {"sort": "an added atom", "neighbours_A": [["Ru", 1.88], ["Ru", 1.91], ["Ru", 1.91], ["Ru", 1.91]], "Voronoi_volume_A3": 9.9, "Bader_charge_e": -0.98}, "farthest_that_a_host_atom_moved_A": 0.76, "with_the_guests": {"repeat's_area_A2": 129.8, "excess_volume_A3_per_A2": 0.31, "disturbed_atoms_per_nm2": 35.4, "thickness_of_their_layer_A": 5.8, "change_in_pairs_within_3.24_A_per_nm2": {"Ru–Ru": -19.3}, "shortest_distances_A": {"Ru–Ru": {"here": 2.33, "in_the_bulk": 2.64}}, "roomiest_hole's_distance_to_its_atoms_A": {"here": 2.21, "in_the_bulk": 1.89}}, "clean": {"repeat's_area_A2": 129.8, "excess_volume_A3_per_A2": 0.25, "disturbed_atoms_per_nm2": 33.9, "thickness_of_their_layer_A": 5.7, "change_in_pairs_within_3.24_A_per_nm2": {"Ru–Ru": -14.6}, "shortest_distances_A": {"Ru–Ru": {"here": 2.32, "in_the_bulk": 2.64}}, "roomiest_hole's_distance_to_its_atoms_A": {"here": 2.17, "in_the_bulk": 1.89}}}, "structure": {"repeat_in_the_plane_A": [[11.129, 0.0, 0.0], [1.6223, 11.665, 0.0]], "lower_crystal": {"fills_the_heights_below_A": 0.0, "vectors_A": [[11.129, 0.0, 0.0], [1.6223, 11.665, 0.0], [-1.6306, -4.7782, 0.208]], "atoms_A": [["Ru", 2.94, 4.907, -0.087], ["Ru", 1.634, 3.527, 1.751]]}, "atoms_between_A": [["Ru", 9.812, 6.752, 0.086], ["Ru", 1.305, 0.129, 0.123], ["Ru", 8.182, 1.977, 0.274], ["Ru", 1.297, 7.013, 0.342], ["Ru", 8.172, 8.866, 0.51], ["Ru", 10.802, 2.243, 0.529], ["Ru", 6.545, 4.09, 0.683], ["Ru", 10.786, 9.116, 0.747], ["Ru", 6.527, 10.978, 0.921], ["Ru", 9.161, 4.347, 0.923], ["Ru", 4.899, 6.196, 1.132], ["Ru", 9.151, 11.222, 1.156], ["Ru", 3.268, 1.411, 1.312], ["Ru", 7.522, 6.452, 1.371], ["Ru", 5.88, 1.679, 1.575], ["Ru", 3.246, 8.318, 1.578], ["Ru", 1.644, 3.539, 1.741], ["Ru", 5.87, 8.576, 1.786], ["Ru", 1.614, 10.409, 1.961], ["Ru", 4.265, 3.773, 1.962], ["Ru", 11.133, 5.649, 2.18], ["Ru", 4.232, 10.676, 2.239], ["Ru", 9.498, 0.842, 2.345], ["Ru", 2.615, 5.901, 2.45], ["Ru", 0.995, 1.131, 2.602], ["Ru", 9.499, 7.744, 2.628], ["Ru", 7.848, 2.971, 2.776], ["Ru", 12.095, 8.007, 2.872], ["Ru", 7.847, 9.844, 3.008], ["Ru", 10.483, 3.252, 3.014], ["Ru", 6.247, 5.049, 3.212], ["Ru", 10.466, 10.097, 3.263], ["Ru", 8.868, 5.31, 3.438], ["Ru", 4.565, 0.282, 3.45], ["Ru", 7.169, 0.553, 3.618], ["Ru", 4.573, 7.186, 3.632], ["Ru", 2.966, 2.362, 3.82], ["Ru", 7.167, 7.488, 3.82], ["Ru", 5.587, 2.637, 4.096], ["Ru", 2.895, 9.272, 4.101], ["Ru", 1.332, 4.496, 4.284], ["Ru", 5.535, 9.527, 4.324], ["Ru", 12.414, 11.385, 4.382], ["Ru", 3.988, 4.774, 4.419], ["Ru", 9.143, 1.849, 4.683], ["Ru", 10.865, 6.623, 4.726], ["Ru", 3.864, 11.642, 4.729], ["Ru", 2.287, 6.854, 4.958], ["Ru", 0.634, 2.116, 5.03], ["Ru", 9.133, 8.785, 5.093], ["Ru", 7.534, 3.937, 5.332], ["Ru", 7.475, 10.866, 5.473], ["Ru", 11.754, 9.0, 5.52], ["Ru", 10.173, 4.208, 5.589], ["Ru", 10.103, 11.132, 5.637], ["Ru", 5.918, 6.064, 5.667], ["Ru", 8.501, 6.395, 5.676], ["Ru", 4.193, 1.273, 5.917], ["Ru", 4.23, 8.111, 6.065], ["Ru", 6.936, 1.535, 6.125], ["Ru", 2.807, 3.345, 6.186], ["Ru", 6.877, 8.479, 6.529], ["Ru", 5.37, 3.575, 6.694], ["Ru", 0.444, 0.382, 6.744], ["Ru", 4.943, 10.427, 6.81], ["Ru", 3.729, 5.562, 6.846], ["Ru", 1.182, 5.262, 6.906], ["Ru", 9.33, 1.794, 7.081], ["O", 6.055, 0.083, 7.275], ["Ru", 2.432, 9.594, 7.299], ["Ru", 10.082, 6.28, 7.484], ["Ru", 8.828, 10.227, 7.789], ["Ru", 7.46, 5.916, 7.791], ["Ru", 11.256, 10.825, 7.822], ["Ru", 1.55, 2.395, 7.908], ["Ru", 5.254, 7.186, 8.131], ["Ru", 10.444, 3.789, 8.199], ["Ru", 2.546, 7.132, 8.276], ["Ru", 7.755, 3.452, 8.332], ["Ru", 11.377, 8.316, 8.455], ["Ru", 4.497, 0.259, 8.52], ["Ru", 3.575, 11.594, 8.672], ["Ru", 8.736, 7.987, 8.85], ["Ru", 5.459, 4.728, 8.901], ["Ru", 2.842, 4.473, 9.02], ["Ru", 10.779, 1.129, 9.104], ["Ru", 6.519, 9.341, 9.148], ["Ru", 8.192, 0.859, 9.258], ["Ru", 3.926, 9.051, 9.453], ["Ru", 11.783, 5.755, 9.481], ["Ru", 5.858, 2.187, 9.6], ["Ru", 9.159, 5.423, 9.735], ["Ru", 1.672, 10.278, 9.865], ["Ru", 3.215, 1.981, 9.891], ["Ru", 10.162, 9.998, 10.065], ["Ru", 6.832, 6.723, 10.139], ["Ru", 0.933, 3.2, 10.281], ["Ru", 4.182, 6.495, 10.351], ["Ru", 7.828, 11.264, 10.429], ["Ru", 9.416, 2.905, 10.498], ["Ru", 1.906, 7.766, 10.692], ["Ru", 5.226, 11.019, 10.751], ["Ru", 7.152, 4.179, 10.902], ["Ru", 10.424, 7.479, 10.909], ["Ru", 4.55, 3.91, 11.147], ["Ru", 1.284, 0.633, 11.149], ["Ru", 8.146, 8.752, 11.273], ["Ru", 9.785, 0.35, 11.344], ["Ru", 2.261, 5.173, 11.524], ["Ru", 5.529, 8.494, 11.55], ["Ru", 7.488, 1.627, 11.681], ["Ru", 10.771, 4.926, 11.792], ["Ru", 3.267, 9.741, 11.931], ["Ru", 4.885, 1.369, 11.96], ["Ru", 8.489, 6.183, 12.164], ["Ru", 11.757, 9.484, 12.182], ["Ru", 2.596, 2.634, 12.353], ["Ru", 5.868, 5.923, 12.407], ["Ru", 9.454, 10.733, 12.551], ["Ru", 11.098, 2.378, 12.599], ["Ru", 3.566, 7.197, 12.78], ["Ru", 6.858, 10.493, 12.786], ["Ru", 8.816, 3.627, 12.968], ["Ru", 12.077, 6.932, 13.012], ["Ru", 2.944, 0.086, 13.182], ["Ru", 6.188, 3.38, 13.213], ["Ru", 9.787, 8.196, 13.384], ["Ru", 1.936, 11.478, 13.433], ["Ru", 3.897, 4.643, 13.61], ["Ru", 7.17, 7.94, 13.629], ["Ru", 9.135, 1.085, 13.809], ["Ru", 1.293, 4.374, 13.844], ["Ru", 4.893, 9.199, 14.01], ["Ru", 6.536, 0.83, 14.031], ["Ru", 10.124, 5.642, 14.235], ["Ru", 2.262, 8.94, 14.26], ["Ru", 4.24, 2.09, 14.423], ["Ru", 7.513, 5.385, 14.472], ["Ru", 11.101, 10.199, 14.637], ["Ru", 1.607, 1.832, 14.677], ["Ru", 5.213, 6.647, 14.849], ["Ru", 8.486, 9.94, 14.883], ["Ru", 10.452, 3.095, 15.056], ["Ru", 2.59, 6.389, 15.092]], "upper_crystal": {"fills_the_heights_above_A": 15.174, "vectors_A": [[11.129, 0.0, 0.0], [1.6223, 11.665, 0.0], [-5.8868, -3.5539, 0.2078]], "atoms_A": [["Ru", 3.906, 4.639, 13.598], ["Ru", 2.599, 6.388, 15.088]]}}, "run_times": ["relaxations of the guest in the boundary's holes, on the learned potential PET-MAD (288 atoms): 645 s on 32 vCPUs (Intel Xeon).", "r²SCAN relaxation of the boundary with its guest, in our DFT code (288 atoms): 23 s on one H200.", "r²SCAN single points of the grains' perfect crystals, in our DFT code, 2 runs (2 atoms): 6 to 27 s each on one H200.", "r²SCAN relaxation of the clean boundary, in our DFT code (286 atoms): 12 s on one H200.", "relaxations of the guest in the perfect crystal's holes, on the learned potential PET-MAD (145 atoms): 95 s on 16 vCPUs (Intel Xeon).", "r²SCAN relaxation of the guest in the perfect crystal, in our DFT code, 3 runs (144 to 145 atoms): 184 to 344 s each on 16 vCPUs (AMD EPYC).", "r²SCAN single point of the perfect supercell, in our DFT code (144 atoms): 56 s on 16 vCPUs (AMD EPYC).", "r²SCAN single point of the guest in the perfect crystal, in our DFT code (145 atoms): 90 s on one H200.", "r²SCAN single point of the perfect supercell, in our DFT code (144 atoms): 72 s on one H200.", "PBEsol relaxation of the bulk, in our DFT code (2 atoms): 8 s on 16 vCPUs (AMD EPYC).", "PBEsol single point of the guest in the perfect crystal, in our DFT code (145 atoms): 56 s on one H200.", "PBEsol single point of the perfect supercell, in our DFT code (144 atoms): 40 s on one H200.", "RPBE relaxation of the bulk, in our DFT code (2 atoms): 9 s on 16 vCPUs (AMD EPYC).", "RPBE single point of the guest in the perfect crystal, in our DFT code (145 atoms): 57 s on one H200.", "RPBE single point of the perfect supercell, in our DFT code (144 atoms): 44 s on one H200.", "r²SCAN single point of the bicrystal with its guests, in our DFT code (288 atoms): 125 s on one H200.", "PBEsol single point of the bicrystal with its guests, in our DFT code (288 atoms): 62 s on one H200.", "PBEsol single points of the grains' perfect crystals, in our DFT code (2 atoms): 13 s on one H200.", "RPBE single point of the bicrystal with its guests, in our DFT code (288 atoms): 63 s on one H200.", "RPBE single points of the grains' perfect crystals, in our DFT code (2 atoms): 12 s on one H200.", "r²SCAN single point of the bicrystal, in our DFT code (286 atoms): 119 s on one H200.", "PBEsol single point of the bicrystal, in our DFT code (286 atoms): 53 s on one H200.", "RPBE single point of the bicrystal, in our DFT code (286 atoms): 68 s on one H200.", "r²SCAN transmission in our DFT code, 2 runs (431 to 432 atoms): 468 to 493 s each on one H200.", "PBEsol transmission in our DFT code, 2 runs (431 to 432 atoms): 419 to 428 s each on one H200.", "LAK transmission in our DFT code, 2 runs (431 to 432 atoms): 505 to 513 s each on one H200.", "r²SCAN relaxation of the boundary with its guests taken out again, in our DFT code (286 atoms): 27 s on one H200."]}